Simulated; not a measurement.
{"formula": "Ba2CaTeO6", "space_group": "Fm-3m", "property": "phonon spectrum", "method": {"name": "harmonic phonons by finite displacements in r²SCAN", "program": "The DFT code for the forces and phonopy 4.13 for the interpolation, with our own scripts for the force constants and sums", "known_error": "In our tests of r²SCAN on insulators without moments, the highest optical frequency at Γ, without any longitudinal shift, was typically 1.3% from the measured one (91 crystals) and the entropy at 298 K 1.2% (62), with nine in ten within about 6 and 4%, but one soft polar mode was 30% too low."}, "notes": ["The force constants are from frozen waves at 8 distinct wavevectors, on a superlattice that is at least 23 Å across.", "The LO–TO splitting is from Born charges and ε∞ found by perturbation theory with r²SCAN.", "The sums over the modes are given whether or not the crystal survives to each temperature, and leave out anharmonicity and thermal expansion.", "An instability between the calculated wavevectors could be missed, as could a weak one to a uniform strain.", "The Debye temperature is that of a Debye spectrum with the same mean frequency, and can lie far from the usual one, which rests on the sound waves.", "The dispersion's lines are in the reciprocal axes of the conventional cell, and run from Γ up to the wave that doubles the primitive cell. At ζ = 0 the longitudinal modes have their shift for that direction.", "The values leave out spin–orbit coupling.", "The remaining notes are on the crystal's structure and ground state.", "The gap in r²SCAN is typically 20 to 30% too narrow, by our tests."], "values": {"has_imaginary_modes": false, "highest_frequency_cm-1": 746, "optical_frequencies_at_gamma_cm-1": [36, 36, 36, 102, 102, 102, 114, 114, 114, 256, 256, 256, 265, 265, 265, 373, 373, 373, 394, 394, 394, 597, 597, 650, 650, 650, 745], "frequencies_at_zone_boundary_cm-1": {"X": [78, 80, 80, 87, 93, 93, 117, 117, 136, 161, 169, 169, 251, 251, 252, 279, 279, 282, 374, 374, 394, 394, 431, 468, 598, 649, 649, 654, 702, 736], "L": [84, 84, 86, 86, 95, 102, 106, 130, 130, 134, 134, 179, 242, 265, 265, 271, 285, 285, 372, 372, 384, 384, 431, 445, 607, 607, 643, 643, 740, 743]}, "dispersion_cm-1": {"(ζ, 0, 0)": {"ζ = 0": [0, 0, 0, 36, 36, 36, 102, 102, 102, 114, 114, 154, 256, 256, 256, 265, 265, 311, 373, 373, 394, 394, 394, 448, 597, 597, 650, 650, 731, 746], "ζ = 1/2": [57, 57, 67, 91, 98, 98, 100, 115, 115, 118, 118, 181, 258, 258, 268, 269, 269, 269, 374, 374, 393, 393, 413, 455, 598, 617, 650, 650, 722, 743], "ζ = 1": [78, 80, 80, 87, 93, 93, 117, 117, 136, 161, 169, 169, 251, 251, 252, 279, 279, 282, 374, 374, 394, 394, 431, 468, 598, 649, 649, 654, 702, 736]}, "(ζ, ζ, 0)": {"ζ = 0": [0, 0, 0, 36, 36, 36, 102, 102, 102, 114, 114, 154, 256, 256, 256, 265, 265, 311, 373, 373, 394, 394, 394, 448, 597, 597, 650, 650, 731, 746], "ζ = 1/2": [72, 78, 86, 92, 100, 107, 114, 123, 128, 134, 134, 171, 249, 261, 265, 271, 271, 291, 372, 375, 385, 386, 433, 449, 607, 611, 643, 650, 732, 740], "ζ = 1": [78, 80, 80, 87, 93, 93, 117, 117, 136, 161, 169, 169, 251, 251, 252, 279, 279, 282, 374, 374, 394, 394, 431, 468, 598, 649, 649, 654, 702, 736]}, "(ζ, ζ, ζ)": {"ζ = 0": [0, 0, 0, 36, 36, 36, 102, 102, 102, 114, 114, 154, 256, 256, 256, 265, 265, 311, 373, 373, 394, 394, 394, 448, 597, 597, 650, 650, 731, 746], "ζ = 1/4": [55, 55, 77, 87, 96, 96, 98, 98, 98, 123, 123, 154, 250, 265, 265, 272, 272, 295, 371, 371, 390, 390, 410, 449, 602, 602, 647, 647, 734, 745], "ζ = 1/2": [84, 84, 86, 86, 95, 102, 106, 130, 130, 134, 134, 179, 242, 265, 265, 271, 285, 285, 372, 372, 384, 384, 431, 445, 607, 607, 643, 643, 740, 743]}}, "density_of_states": {"bin_width_cm-1": 40, "percent_of_modes": [0, 6, 19, 11, 3, 0, 16, 4, 0, 13, 3, 4, 0, 0, 1, 6, 7, 1, 6]}, "mean_frequency_cm-1": 310, "mean_frequency_by_element_cm-1": {"Ba": 96, "Ca": 264, "Te": 264, "O": 397}, "debye_temperature_of_the_mean_frequency_K": 596, "widest_gap_cm-1": 129, "branch_groups": [{"branches": 12, "range_cm-1": [0, 183], "kinetic_energy_percent": {"Ba": 49, "O": 34, "Te": 15}}, {"branches": 6, "range_cm-1": [242, 311], "kinetic_energy_percent": {"O": 55, "Ca": 42}}, {"branches": 6, "range_cm-1": [369, 468], "kinetic_energy_percent": {"O": 82, "Te": 15}}, {"branches": 4, "range_cm-1": [597, 654], "kinetic_energy_percent": {"O": 95}}, {"branches": 2, "range_cm-1": [702, 746], "kinetic_energy_percent": {"O": 95}}], "zero_point_energy_meV_per_atom": 57.7, "vibrational_free_energy_meV_per_atom": {"50 K": 57, "100 K": 55, "200 K": 42, "298 K": 21, "600 K": -81, "1000 K": -272}, "vibrational_entropy_J_per_K_mol_atoms": {"50 K": 2.3, "100 K": 7.5, "200 K": 16.8, "298 K": 24.2, "600 K": 39.6, "1000 K": 51.8}, "isochoric_heat_capacity_J_per_K_mol_atoms": {"50 K": 4.9, "100 K": 10.3, "200 K": 16.7, "298 K": 20.0, "600 K": 23.4, "1000 K": 24.4}, "isochoric_specific_heat_at_298_K_J_per_g_K": 0.372, "mean_on_site_force_constant_N_per_m": {"Ba": 89, "Ca": 176, "Te": 755, "O": 190}, "rms_displacement_along_one_axis_at_298_K_Å": {"Ba": 0.084, "Ca": 0.066, "Te": 0.053, "O": 0.106}, "rms_displacement_along_one_axis_at_0_K_Å": {"Ba": 0.037, "Ca": 0.042, "Te": 0.027, "O": 0.063}}, "structure": {"cell": {"a": 8.409}, "sites": [["Ba", "8c", 0.25, 0.25, 0.25], ["Ca", "4a", 0, 0, 0], ["Te", "4b", 0.5, 0.5, 0.5], ["O", "24e", 0.2705, 0, 0]], "relaxed_in": "r²SCAN", "starting_structure": "a calculated one from the Materials Project"}, "measured": ["The measured highest Raman-active phonon that isn't an LO mode is 748 cm⁻¹, by Raman scattering (Liegeois-Duyckaerts and Tarte, Spectrochimica Acta Part A, 1974).", "A measured frequency includes anharmonicity, which a harmonic one leaves out, and a mode that the measurement doesn't see can lie higher."], "ground_state": {"method": "r²SCAN", "program": "dft", "energy_above_hull_meV_per_atom": 0, "magnetic_order": "none"}, "notes_on_the_results": {"notes": ["The optical frequencies at Γ are without the shift of the longitudinal modes, which takes none above the highest.", "The zone's boundary is listed only where a wave doubles the cell. The softest mode there has 100% of its kinetic energy on Ba, and moves the atoms mostly along the wavevector. Ba moves furthest."]}, "run_times": {"this_property": ["r²SCAN single point, 13 runs: from 4 s (10 atoms, 4×4×4 k-mesh) to 27 s (20 atoms, 32 k-points) on 4 vCPUs, summing to 3.7 min.", "r²SCAN single point, 25 runs (40 atoms, 16 k-points): 8 to 20 s each on 16 vCPUs, summing to 5.2 min.", "r²SCAN DFPT permittivity and Born charges with their ground state (10 atoms, 4×4×4 k-mesh, further k-points of its own for the field's response): 14 s on 4 vCPUs (Intel Xeon 6975P-C).", "phonopy, phonon spectrum and thermal properties from given force constants (10 atoms): 2 s on 4 vCPUs (Intel Xeon).", "phonopy, phonon density of states from given force constants (10 atoms): 3 s on 4 vCPUs (Intel Xeon).", "phonopy, phonon dispersion from given force constants (10 atoms): 2 s on 4 vCPUs (Intel Xeon).", "Together these used 99 vCPU-minutes."]}}